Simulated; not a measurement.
{"formula": "K4PbF6", "space_group": "R-3c", "property": "lattice thermal conductivity", "of": {"temperature_K": 600}, "method": {"name": "the phonons' Boltzmann equation by relaxation times, with three-phonon and isotope scattering, and wave-like tunnelling between branches, on forces from r²SCAN", "program": "The DFT code and phono3py 4.13, with our own scripts for the force constants", "known_error": "In our tests near 300 K, some in PBEsol, crystals that were too anharmonic for this method or had imaginary modes came out at 0.3 to 4 times the measured value."}, "notes": ["The crystal is taken as perfectly ordered, and any mixing of its elements on one kind of site, as in a solid solution, would usually lower the conductivity, and greatly if their masses differ widely.", "An element's sites are numbered in the order in which the structure lists them.", "Wavevectors q are in the reciprocal axes of the conventional cell.", "The vibrations are calculated without spin–orbit coupling, which can shift them with such heavy atoms.", "The remaining notes are on the crystal's structure and ground state.", "Without spin–orbit coupling, the gap in r²SCAN of a halide of Tl or Pb is typically about 10% too narrow.", "With spin–orbit coupling a gap in r²SCAN is usually too narrow, so it needn't be nearer the real one than the gap without."], "caution": "Some of these results are doubtful; see the notes after them.", "structure": {"cell": {"a": 10.589, "c": 13.118}, "sites": [["K", "6a", 0, 0, 0.25], ["K", "18e", 0.3578, 0, 0.25], ["Pb", "6b", 0, 0, 0], ["F", "36f", 0.0301, 0.1955, 0.3897]], "relaxed_in": "r²SCAN", "starting_structure": "a calculated one from the Materials Cloud three-dimensional crystals database, as copied in the data set Massive Atomic Diversity"}, "values": {"conductivity_W_per_m_K": null}, "ground_state": {"method": "r²SCAN", "program": "dft", "energy_above_hull_meV_per_atom": 57, "magnetic_order": "none"}, "notes_on_the_results": {"notes": ["The conductivity isn't settled, since the fitted force constants give imaginary phonons, among them one of 4i cm⁻¹ at Γ, moving the atoms mostly perpendicular to c, with 83% of its kinetic energy on F and 14% on K (14% on K2), which may be the fit's error or a real instability.", "With the imaginary modes simply left out, phono3py gives 0.49 W/(m K) at 600 K, as a mean over directions, with principal values from 0.48 to 0.49. That is by relaxation times and tunnelling, and without four-phonon scattering. It may be far off, and counts as no value. In our test in DFT, five real crystals with modes of up to 110i cm⁻¹ came out at 0.3 to 1.9 times their measured conductivities.", "Its harmonic spectrum, by frozen waves, leaves it unsettled whether any mode is imaginary. The lowest came out at 9i cm⁻¹ at q = (0, 0, 3/4)."]}, "run_times": {"this_property": ["Drawing of randomly displaced supercells: 2 s on 4 vCPUs (Intel Xeon).", "r²SCAN single point, 68 runs: from 6 s (66 atoms, 4 k-points) to 22 s (110 atoms, 2 k-points) on 16 vCPUs, summing to 13 min.", "r²SCAN DFPT permittivity and Born charges with their ground state (22 atoms, 3×3×3 k-mesh, further k-points of its own for the field's response): 14 s on 16 vCPUs (AMD EPYC).", "phono3py, harmonic phonons, after a fit of force constants to given forces (22 atoms, 375 q-points): 49 s on 16 vCPUs (AMD EPYC).", "phono3py, phonon Boltzmann transport by relaxation times with three-phonon scattering, after a fit of force constants to given forces (22 atoms, 375 q-points): 2.2 min on 16 vCPUs (AMD EPYC).", "Together these used 4.4 vCPU-hours."]}}